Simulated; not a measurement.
{"formula": "K3Na(SeO4)2", "space_group": "P-3m1", "property": "band gap", "method": {"name": "HSE06, without phonons or spin–orbit coupling, but for the values that name the coupling", "program": "dft"}, "notes": ["Coordinates of k are in the reciprocal axes of the conventional cell.", "The remaining notes are on the crystal's structure and ground state.", "A measured crystal that otherwise matches it is reported with a distortion to a lower symmetry, which the calculated one lacks."], "values": {"band_gap_eV": 5.96, "gap_type": "direct", "valence_top_at": "Γ", "conduction_bottom_at": "Γ", "least_direct_gap_eV": 5.96, "band_gap_with_spin_orbit_eV": 5.96}, "structure": {"cell": {"a": 5.84, "c": 7.478}, "sites": [["K", "1a", 0, 0, 0], ["K", "2d", "1/3", "2/3", 0.3373], ["Na", "1b", 0, 0, 0.5], ["Se", "2d", "1/3", "2/3", 0.778], ["O", "2d", "1/3", "2/3", 0.9956], ["O", "6i", 0.181, 0.819, 0.698]], "relaxed_in": "r²SCAN", "starting_structure": "a calculated one from the Materials Project"}, "ground_state": {"method": "r²SCAN", "program": "dft", "energy_above_hull_meV_per_atom": 0, "band_gap_eV": 4.7, "magnetic_order": "none"}, "notes_on_the_results": {"notes": ["The valence bands are as high at a point near k = (0.28, 0, 0.14), to within 0.01 eV.", "Spin–orbit coupling doesn't change the gap in r²SCAN on this structure, and so is taken not to change HSE06's."], "on_the_method": {"known_error": "In our tests on crystals other than halides to which it gave 4 to 6 eV, HSE06 missed 14 measured band gaps by 0.4 eV on average, nearly always too narrow, and 28 edges of absorption by as much, either way."}}, "run_times": {"this_property": ["HSE06 single point with band energies (14 atoms, 36 k-points, bands at 4 k-points): 17 s on 16 vCPUs (AMD EPYC).", "r²SCAN+SOC single point with band energies (14 atoms, 48 k-points, with a search for the band edges over many further k-points): 8 s on 16 vCPUs (AMD EPYC).", "Together these used 6.7 vCPU-minutes.", "Of these, the runs added for a study of the band edges with spin–orbit coupling (methods run: r²SCAN+SOC) used 2.1 vCPU-minutes.", "A calculation may also rest on runs that weren't added for it."]}}